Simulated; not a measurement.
{"formula": "CdBrCl", "space_group": "R3m", "property": "effective masses", "method": {"name": "r²SCAN+rVV10 without spin–orbit coupling or phonons, as the bare bands' conductivity masses, averaged over each edge's carriers at 300 K", "program": "The DFT code and BoltzTraP2 26.3.1", "known_error": "In our tests against HSE06 with spin–orbit coupling, r²SCAN's mean masses were 8% off for the electrons of 12 semiconductors and 13% off for the holes of nine, which were mostly too light."}, "notes": ["A carrier's mass is the harmonic mean over directions.", "The distance to the next band is the least at one k-point, among the states within 0.1 eV of the edge.", "Spin–orbit coupling splits a degenerate valence top, and can make the holes' density-of-states mass lighter.", "Coordinates of k are in the reciprocal axes of the conventional cell.", "The remaining notes are on the crystal's structure and ground state.", "The gap of a halide in r²SCAN+rVV10 is typically 25 to 35% too narrow, by our tests."], "structure": {"cell": {"a": 3.91, "c": 18.154}, "sites": [["Cd", "3a", 0, 0, 0], ["Br", "3a", 0, 0, 0.2456], ["Cl", "3a", 0, 0, 0.7441]], "relaxed_in": "r²SCAN+rVV10", "starting_structure": "a calculated one from the Alexandria database"}, "values": {"electron_mass_mₑ": 0.34, "electron_masses_by_direction_mₑ": {"in the ab plane": 0.33, "along c": 0.36}, "electron_density_of_states_mass_mₑ": 0.33, "effective_density_of_conduction_states_at_300_K_per_cm3": 4.8e+18, "conduction_bottom_at": "Γ", "distance_to_the_next_conduction_band_eV": 2.53, "hole_mass_mₑ": 2.7, "hole_masses_by_direction_mₑ": {"in the ab plane": 2.0, "along c": 10}, "hole_density_of_states_mass_mₑ": 5.9, "effective_density_of_valence_states_at_300_K_per_cm3": 3.6e+20, "valence_top_at": "zone-boundary point k = (0, 0, 1.5)", "distance_to_the_next_valence_band_eV": 0.0}, "ground_state": {"method": "r²SCAN+rVV10", "program": "dft", "energy_above_hull_meV_per_atom": 6, "magnetic_order": "none"}, "notes_on_the_results": {"notes": ["Two bands meet at the valence top, to within 5 meV."]}, "run_times": {"this_property": ["r²SCAN+rVV10 single point with band energies, 5 runs (3 atoms, 108 k-points): from 13 s (bands at 320 k-points) to 19 s (bands at 287 k-points) on 4 vCPUs (Intel Xeon), summing to 77 s.", "BoltzTraP2, band interpolation and Boltzmann transport (3 atoms, 4 bands, 606 irreducible k-points): 13 s on 4 vCPUs (AMD EPYC).", "Together these used 6.0 vCPU-minutes."]}}